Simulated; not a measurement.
{"material": "amorphous Si₆₀B₂₆Al₁₄ oxide", "nominal_atomic_percent": {"Al": 5.0, "B": 9.29, "O": 64.29, "Si": 21.43}, "how_its_cells_were_made": "The learned potential PET-MAD-S 1.6 cooled 6 melts of about 98 atoms (starting temperature 4100 to 4500 K) at 110 to 120 K/ps, with its pressure corrected to DFT's, to 45% of their starting temperature, and then to 300 K in a few ps. VASP, in r²SCAN+rVV10 without spin, then relaxed each glass's atoms and volume at 0 K. Springs kept the hot anions from pairing. So fast a quench leaves more disorder than a real glass has, and the composition may really crystallise or unmix.", "cell": "Number 6 of 6. One cell's values scatter about the glass's.", "atoms_in_the_cell": {"Al": 5, "B": 9, "O": 63, "Si": 21}, "structure": {"method": "A learned potential's quench, last relaxed in r²SCAN+rVV10 by our DFT code.", "cubic_cell_side_angstrom": 11.098, "positions_angstrom": {"Al": [[6.07, 6.69, 0.4], [5.99, 0.83, 2.28], [3.0, 7.68, 4.68], [10.38, 3.23, 10.29], [6.51, 0.5, 10.71]], "B": [[10.54, 8.58, 0.19], [0.24, 0.06, 5.71], [8.07, 9.09, 11.04], [8.34, 2.27, 1.43], [4.47, 7.59, 2.18], [8.08, 6.28, 2.18], [9.06, 8.08, 3.59], [10.22, 1.06, 1.24], [8.27, 6.79, 10.01]], "O": [[8.33, 3.04, 2.52], [7.63, 7.73, 10.84], [1.47, 3.18, 5.32], [10.46, 0.49, 4.74], [9.41, 9.37, 0.14], [10.87, 3.52, 3.2], [7.67, 7.3, 6.52], [9.21, 9.44, 3.64], [0.28, 0.65, 0.72], [5.26, 8.01, 1.21], [2.93, 1.53, 10.32], [9.56, 2.14, 0.64], [1.43, 6.11, 1.16], [0.77, 7.92, 7.8], [3.48, 3.91, 9.6], [5.03, 0.73, 0.7], [6.3, 0.67, 9.02], [0.84, 2.86, 9.66], [3.68, 1.9, 5.47], [0.02, 9.94, 6.28], [0.55, 10.2, 2.84], [6.87, 9.67, 7.39], [5.66, 1.68, 3.74], [8.21, 7.59, 2.64], [2.5, 2.38, 7.73], [4.27, 8.4, 3.37], [0.43, 5.45, 4.83], [3.87, 6.36, 2.13], [5.93, 0.86, 6.37], [2.73, 6.16, 7.53], [4.96, 5.04, 7.67], [5.15, 5.91, 10.24], [2.62, 10.89, 1.31], [9.22, 5.49, 2.24], [10.41, 7.25, 0.03], [7.19, 10.06, 11.0], [9.75, 7.33, 4.47], [2.39, 8.77, 5.87], [1.86, 7.23, 3.48], [2.2, 4.56, 3.13], [9.03, 4.7, 4.63], [9.57, 0.55, 2.31], [6.21, 10.27, 2.74], [1.93, 10.19, 8.13], [8.87, 3.16, 9.44], [6.25, 8.75, 4.98], [8.84, 7.19, 8.86], [4.45, 10.64, 4.65], [3.08, 8.11, 9.09], [10.62, 4.7, 11.09], [1.36, 0.74, 6.03], [6.93, 5.85, 1.66], [7.92, 5.51, 10.3], [1.25, 6.17, 9.69], [7.25, 1.51, 1.06], [7.81, 4.98, 7.8], [0.68, 9.16, 0.43], [3.98, 6.36, 5.31], [4.44, 10.29, 7.77], [9.93, 6.05, 6.74], [5.16, 7.6, 7.21], [3.8, 10.2, 10.23], [6.21, 3.66, 9.48]], "Si": [[2.4, 2.71, 9.32], [2.26, 2.07, 6.17], [7.71, 4.24, 9.23], [1.93, 7.07, 8.56], [4.97, 1.04, 5.06], [4.23, 6.27, 6.89], [0.4, 6.01, 11.05], [8.55, 6.38, 7.48], [1.07, 10.44, 1.33], [1.0, 4.12, 4.12], [4.89, 4.66, 9.27], [3.54, 0.34, 0.09], [5.38, 9.55, 3.89], [10.21, 10.66, 3.45], [5.91, 10.98, 7.68], [6.44, 8.35, 6.55], [2.31, 6.06, 2.49], [9.37, 4.16, 3.13], [10.03, 5.9, 5.15], [1.3, 9.21, 6.96], [3.33, 9.68, 8.77]]}}, "density": {"method": "The volume that VASP's r²SCAN+rVV10 gave after the learned potential's quench.", "known_error": "It was 4% from the measured density (root mean square) in 45 oxide glasses and dense films.", "g_per_cm3": 2.22}, "thermal_conductivity": {"method": "Calculated by the harmonic theory of Allen and Feldman, in r²SCAN+rVV10 without spin, by our plane-wave PAW DFT code. That relaxed the cell's atoms again at its volume, to 0.003 eV/Å, and found its force constants by perturbation theory, at 500 eV and Γ. They were interpolated to 4×4×4 wavevectors, with the long-ranged forces of the Born charges. A mode's diffusivity sums its couplings to the others by the heat flux, and we gave that sum's delta function a Gaussian's standard deviation of 1.7 meV, which is four spacings of the lower half of the modes. The modes have Bose–Einstein statistics, and the structure is frozen at every temperature. Anharmonicity, the long free paths of sound waves, any electrons' heat and a film's interfaces are left out.", "known_error": "It usually reads low, and it failed its check on films. For about 55 bulk oxide glasses at room temperature, it gave a median 0.8 of the measured value, and 0.65 to 1.1 for eight in ten. About a quarter of those were measured as diffusivities, which we multiplied by our own heat capacities. For 19 oxide and nitride films the median was 0.8 too, but that range was 0.5 to 1.6, and it predicted the changes between one laboratory's films no better than assuming none. In–Zn and In–Ga–Zn oxides read 0.45 to 0.75, and no oxide of Hf or Zr could be checked. Other temperatures are nearly unchecked, and the cold values can be much lower still, as Si₃N₄'s was at 100 K.", "at_300_k_w_per_m_k": 0.788, "along_x_y_and_z_at_300_k_w_per_m_k": [0.744, 0.728, 0.893], "by_temperature_w_per_m_k": {"100 K": 0.391, "150 K": 0.543, "200 K": 0.65, "250 K": 0.729, "300 K": 0.788, "400 K": 0.871, "500 K": 0.924, "600 K": 0.959}}, "dielectric_response": {"method": "Perturbation theory in r²SCAN+rVV10 by our DFT code, on a shifted 2×2×2 mesh, with the ions' part from the harmonic modes at Γ. One soft mode can dominate that part in a cell.", "known_error": "These weren't themselves checked against measurements. In 356 oxide cells both constants were a median 2% above those of a method in VASP, whose static constant erred by about 25% against measured oxides. That one was 1.6 to 1.8 times too high for five of nine films with much La or Zr, and only 0.4 to 0.6 of the four highest measured constants, those of Nb₂O₅, SrTa₂O₆, LaLuO₃ and a bismuth borate.", "electronic_dielectric_constant": 2.2, "static_dielectric_constant": 4.06, "mean_born_charges_e": {"Al": 2.74, "B": 2.16, "O": -1.58, "Si": 3.16}}, "run_times": ["r²SCAN+rVV10 relaxation, perturbation theory with a field and Allen–Feldman sums in our DFT code (98 atoms): 338 s on 16 vCPUs (AMD EPYC)."]}